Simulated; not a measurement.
{"formula": "Na6MnTe4", "space_group": "P6_3mc", "property": "band gap", "method": {"name": "HSE06, without phonons or spin–orbit coupling, but for the values that name the coupling", "program": "dft", "known_error": "In our tests on eight chalcogenides of divalent manganese, HSE06 missed the measured gap by 0.3 eV on average, and was about 1 eV too narrow in the one oxide."}, "notes": ["Whether the gap is direct is judged in the zone of the magnetic cell, which is twice as large as the crystal's primitive cell and folds its bands.", "Excitations within a partly filled d shell can absorb light far below this gap.", "That is with the moments along c, and is only an estimate, since a magnet's band edges may be other states in the two methods.", "The remaining notes are on the crystal's structure and ground state.", "r²SCAN+rVV10 can choose the wrong magnetic order, or give one to a crystal that really has none."], "caution": "The crystal's structure or ground state is in some doubt; see the notes after the results.", "values": {"band_gap_eV": 2.6, "gap_type": "direct", "least_direct_gap_eV": 2.6, "band_gap_with_spin_orbit_eV": 2.5}, "structure": {"cell": {"a": 9.999, "c": 7.62}, "sites": [["Na", "6c", 0.1498, 0.8502, 0], ["Na", "6c", 0.4738, 0.5262, 0.3271], ["Mn", "2b", "1/3", "2/3", 0.7056], ["Te", "2b", "1/3", "2/3", 0.0644], ["Te", "6c", 0.1842, 0.8158, 0.5964]], "relaxed_in": "r²SCAN+rVV10", "starting_structure": "a measured one from the Crystallography Open Database"}, "ground_state": {"method": "r²SCAN+rVV10", "program": "dft", "energy_above_hull_meV_per_atom": 6, "band_gap_eV": 2.27, "band_gap_with_spin_orbit_eV": 2.17, "magnetic_order": "antiferromagnetic"}, "notes_on_the_results": {"notes": ["The gap with spin–orbit coupling is HSE06's, less the 0.10 eV that the coupling takes from the gap in r²SCAN+rVV10 on this structure.", "The remaining notes are on the crystal's structure and ground state.", "The ground state's band edges weren't searched for again with spin–orbit coupling, so its gap with that may be too wide."]}, "run_times": {"this_property": ["HSE06 single point (44 atoms, 4 k-points, spin-polarised): 61 s on 32 vCPUs (AMD EPYC).", "PBEsol+U single point (44 atoms, 3 k-points, spin-polarised): 31 s on 4 vCPUs (AMD EPYC).", "HSE06 single point (44 atoms, 4 k-points, spin-polarised): 22 min on 32 vCPUs (AMD EPYC).", "Together these used 12 vCPU-hours."]}}